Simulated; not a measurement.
{"formula": "Sc2O2Se", "space_group": "I4/mmm", "property": "elastic stiffness", "method": {"name": "r²SCAN, from the stresses under strains of about 1% with the atoms relaxed, at 0 K", "program": "dft", "known_error": "In our tests of r²SCAN on semiconductors and insulators without moments, the bulk modulus was typically 6% from the measured one (167 crystals), and the shear modulus 4%, mostly too high (57)."}, "notes": ["The constants are the independent ones, in Voigt's notation, with x along a and y in the plane of a and b.", "The first three moduli are a polycrystal's, as Hill's means of Reuss's and Voigt's bounds, and they give the sound speeds and the Debye temperature. The hydrostatic bulk modulus is a single crystal's, in the limit of zero pressure. The minimum conductivity is Cahill's estimate of what vibrations alone would carry in the same solid fully disordered, at high temperature, and isn't the crystal's.", "An elastically stable crystal can still have unstable vibrations.", "The remaining notes are on the crystal's structure and ground state.", "The gap in r²SCAN is typically 20 to 30% too narrow, by our tests."], "caution": "Some of these results are doubtful; see the notes after them.", "structure": {"cell": {"a": 3.609, "c": 11.331}, "sites": [["Sc", "4e", 0, 0, 0.3394], ["O", "4d", 0, 0.5, 0.25], ["Se", "2a", 0, 0, 0]], "relaxed_in": "r²SCAN", "starting_structure": "a calculated one from the Alexandria database"}, "values": {"bulk_modulus_GPa": 107, "shear_modulus_GPa": 30.8, "young_modulus_GPa": 84.2, "poisson_ratio": 0.37, "elastically_stable": true, "elastic_constants_GPa": {"C11": 249, "C12": 61.6, "C13": 40.2, "C33": 189, "C44": 3.0, "C66": 84.4}, "density_g_per_cm3": 4.52, "hydrostatic_bulk_modulus_GPa": 105, "bulk_modulus_bounds_GPa": [105, 108], "shear_modulus_bounds_GPa": [7.1, 54.4], "universal_anisotropy_index": 33, "bulk_over_shear_modulus": 3.46, "young_moduli_along_x_y_z_GPa": [229, 229, 179], "linear_compressibilities_along_x_y_z_per_TPa": [2.69, 2.69, 4.14], "longitudinal_sound_speed_km_per_s": 5.71, "transverse_sound_speed_km_per_s": 2.61, "mean_sound_speed_km_per_s": 2.94, "debye_temperature_K": 357, "minimum_lattice_thermal_conductivity_W_per_m_K": 1.0}, "ground_state": {"method": "r²SCAN", "program": "dft", "energy_above_hull_meV_per_atom": 67, "magnetic_order": "none"}, "notes_on_the_results": {"notes": ["The crystal is so anisotropic that its polycrystal's shear modulus, and what follows from that, is only a rough guide.", "The remaining notes are on the crystal's structure and ground state.", "Another structure of this formula, one built by analogy with a form of Sc₂O₂S, in space group P6_3/mmc, lies 67 meV per atom below the crystal."]}, "run_times": {"this_property": ["r²SCAN relaxation in a fixed cell for the elastic constants, 5 runs (5 atoms, 243 k-points): from 11 s (1 step) to 24 s (4 steps) on 4 vCPUs (Intel Xeon), summing to 95 s."]}}